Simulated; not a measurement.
{"formula": "KLi2SiF8", "space_group": "P-1", "property": "effective masses", "method": {"name": "r²SCAN without spin–orbit coupling or phonons, as the bare bands' conductivity masses, averaged over each edge's carriers at 300 K", "program": "The DFT code and BoltzTraP2 26.3.1"}, "notes": ["A carrier's mass is the harmonic mean over directions.", "The distance to the next band is the least at one k-point, among the states within 0.1 eV of the edge.", "A density-of-states mass is that of one band with both spins which would hold as many carriers.", "The moments are held in their order, which a real crystal may have lost at 300 K. Another order, even of nearly the same energy, can halve or double a heavy mass.", "Values are capped at 50 mₑ. A heavier mass is only rough, and the interpolation's noise can make it far too light.", "Coordinates of k are in the reciprocal axes of the conventional cell.", "The remaining notes are on the crystal's structure and ground state.", "Where the moments lie on non-metals, the gap in r²SCAN can be far narrower than a hybrid functional's.", "r²SCAN can choose the wrong magnetic order, or give one to a crystal that really has none."], "caution": "Some of these results are doubtful; see the notes after them.", "structure": {"cell": {"a": 4.47, "b": 4.483, "c": 7.368, "alpha": 94.69, "beta": 92.26, "gamma": 89.85}, "sites": [["K", "1a", 0, 0, 0], ["Li", "2i", 0.4963, 0.5194, 0.6799], ["Si", "1b", 0, 0, 0.5], ["F", "2i", 0.1756, 0.1769, 0.3412], ["F", "2i", 0.1893, 0.205, 0.6713], ["F", "2i", 0.2752, 0.7353, 0.4974], ["F", "2i", 0.4855, 0.6704, 0.9282]], "relaxed_in": "r²SCAN", "starting_structure": "a calculated one from the Alexandria database"}, "values": {"electron_mass_mₑ": 10, "electron_masses_by_direction_mₑ": {"at 6° from b": 4.5, "at 5° from a": 18, "normal to the ab plane": "over 50"}, "electron_density_of_states_mass_mₑ": 6.0, "effective_density_of_conduction_states_at_300_K_per_cm3": 3.7e+20, "conduction_bottom_at": "zone-boundary point k = (0, 0.5, 0)", "distance_to_the_next_conduction_band_of_its_spin_eV": "over 5", "distance_to_the_conduction_bottom_of_the_other_spin_eV": "over 5", "hole_mass_mₑ": 8.7, "hole_masses_by_direction_mₑ": {"at 4° from [110]": 3.9, "at 4° from [1−10]": 12, "at 2° from the normal to the ab plane": "over 50"}, "hole_density_of_states_mass_mₑ": 11, "effective_density_of_valence_states_at_300_K_per_cm3": 9.2e+20, "valence_top_at": "zone-boundary point k = (0, 0, 0.5)", "distance_to_the_next_valence_band_of_its_spin_eV": 0.06, "distance_to_the_valence_top_of_the_other_spin_eV": 0.0}, "ground_state": {"method": "r²SCAN", "program": "dft", "energy_above_hull_meV_per_atom": 57, "magnetic_order": "ferromagnetic", "kind_of_order_is_decided_in_this_method": false}, "notes_on_the_results": {"notes": ["Electrons, whose edge lies at the zone-boundary point k = (0, 0.5, 0): 4.46 mₑ at 6° from b, 17.7 at 5° from a and 120 normal to the ab plane, with a harmonic mean of 10.4. Their density-of-states mass, that of one band with both spins which would hold as many carriers as all their valleys do, is 5.96 mₑ. At the edge's own wavevector, the next band of its spin lies 7.99 eV higher. Among the states within 0.1 eV of the edge, that vertical distance falls to about 6.67 eV. The other spin's edge lies about 5.93 eV higher.", "Holes, whose edge lies at the zone-boundary point k = (0, 0, 0.5): 3.90 mₑ at 4° from [110], 12.4 at 4° from [1−10] and 110 at 2° from the normal to the ab plane, with a harmonic mean of 8.67. Their density-of-states mass, that of one band with both spins which would hold as many carriers as all their valleys do, is 11.0 mₑ. At the edge's own wavevector, the next band of its spin lies 0.36 eV lower. Among the states within 0.1 eV of the edge, that vertical distance falls to about 0.06 eV. The other spin's edge lies at about the same level.", "HSE06 puts the valence top at Γ, so the holes' masses may differ from these.", "The gap of these bands, 2.38 eV, is well under HSE06's, 4.30, so their edges may be other states than the real ones, or have other shapes.", "The remaining notes are on the crystal's structure and ground state.", "Started from a learned potential's guess instead, DFT relaxes the crystal into another form, with space group C2/m and 12.54 Å³ per atom, which is 8 meV per atom lower, and which the energy above the hull doesn't count.", "The magnetic order is undecided, since the lowest states are too close to rank with confidence."], "on_the_method": {"known_error": "We have no test on magnets or on bands as narrow as its electrons' and holes', whose masses depend strongly on the functional, and whose real carriers often hop as small polarons."}}, "run_times": {"this_property": ["r²SCAN single point with band energies, 4 runs (12 atoms, 280 k-points, spin-polarised): from 18 s (bands at 181 k-points) to 24 s (bands at 320 k-points) on 16 vCPUs (Intel Xeon), summing to 87 s.", "BoltzTraP2, band interpolation and Boltzmann transport (12 atoms, 10 bands, 448 irreducible k-points): 10 s on 4 vCPUs (AMD EPYC).", "Together these used 24 vCPU-minutes."]}}